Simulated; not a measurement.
{"title": "HF breaking the Si–O back bond of (*NH)(*O)SiF₂, with H₂O as the proton's relay, on amorphous Si₂N₂O with 1.7 NH₂, 3.4 OH and 3.4 NH per nm² (after 1 HF), at site 1", "sort": "cleavage of a back bond", "process": "chemical etching, by neutral molecules or atoms in a vacuum, with no ions, light or solvent", "equation": "(*NH)(*O)SiF₂ + HF(g) + H₂O(g) → (*NH)SiF₃ + *OH + H₂O(g)", "notation": "A star marks an atom that is bound to the rest of the solid, a dot a dangling bond, and (g) one molecule or atom in the gas.", "surface": "amorphous Si₂N₂O with 1.7 NH₂, 3.4 OH and 3.4 NH per nm². On the reacting Si atom, F took the place of OH. The surface had already been through (*NH)₂(*O)SiF + HF(g) → (*NH)(*O)SiF₂ + *NH₂. Each earlier step gave the lowest such product that a search found, whatever its barrier. The values are those of this slab's site 1 alone, and a glass's other sites can differ widely, even with the same formula.", "molecules": ["HF, hydrogen fluoride", "H₂O, water"], "series": [{"series": "A molecule breaks one of a surface atom's bonds (the etchant: HF; the surface: amorphous Si₂N₂O with 1.7 NH₂, 3.4 OH and 3.4 NH per nm²; the site: 1; the bond: to *O (a back bond); the atom's end groups: F₂; the atom's bonds to the solid: 2; the earlier steps: 1 × HF)", "what_changes": "the proton's relay", "here": "H₂O"}, {"series": "A molecule breaks one of a surface atom's bonds (the etchant: HF; the proton's relay: H₂O; the surface: amorphous Si₂N₂O with 1.7 NH₂, 3.4 OH and 3.4 NH per nm²; the site: 1; the atom's end groups: F₂; the atom's bonds to the solid: 2; the earlier steps: 1 × HF; the kind of bond: one to the solid)", "what_changes": "the bond", "here": "to *O (a back bond)"}, {"series": "A molecule breaks one of a surface atom's bonds (the etchant: HF; the proton's relay: H₂O; the atom's end groups: F₂; the atom's bonds to the solid: 2; the earlier steps: 1 × HF; the kind of bond: one to the solid)", "what_changes": "the surface and its site, and where an atom has unlike bonds the one that breaks", "here": "amorphous Si₂N₂O with 1.7 NH₂, 3.4 OH and 3.4 NH per nm²; site 1; (*NH)(*O)SiF₂; bond to *O (a back bond)"}, {"series": "A molecule breaks one of a surface atom's bonds (the etchant: HF; the proton's relay: H₂O; the surface: amorphous Si₂N₂O with 1.7 NH₂, 3.4 OH and 3.4 NH per nm²; the site: 1; the atom's end groups at first: F; the kind of bond: one to the solid; the earlier steps' gas: HF)", "what_changes": "the number of earlier steps on that atom, and where an atom has unlike bonds the one that breaks", "here": "1, (*NH)(*O)SiF₂, bond to *O (a back bond)"}], "method": {"slab": "The slab was cut from a glass that learned NEP potentials quenched from the melt, and that r²SCAN+rVV10 relaxed to zero stress. Its lower part is held, and the cut bonds there are capped with H. The learned PET-MAD-S 1.6 annealed both the glass and the slab's top, and r²SCAN+rVV10 then chose among several forms. For this record DFT relaxed all but the 43 held atoms of the slab's 116 (Si₃₅N₃₈H₂₄O₁₇F₂), in a periodic cell of 10.92 by 10.79 Å at 90° (1.18 nm²) that is 27.5 Å high. The cell's sides and the held atoms' places were set beforehand, with our DFT code, another plane-wave PAW code.", "dft": "Plane-wave PAW DFT in VASP 6.6.1, with a cutoff of 500 eV, the Γ point alone, Gaussian smearing of 0.01 eV and a dipole correction. Each gas is one molecule in a box, at the same cutoff. The PAW datasets are VASP's F_GW_new, H_GW, N_GW_new, O_GW_new and Si, whose projectors are applied in real space on slabs. Structures were converged on r²SCAN+rVV10's own forces, to 0.03 eV/Å unless a doubt says otherwise, by our optimiser, in which a learned potential only chooses the next point. Each energy is then a single point from a fresh start, with its total moment held at a whole number. Where a closed shell on a slab had orbitals that polarise easily, or a narrow gap, a start with opposed moments was tried too, and a triplet if that won, if the gap was narrow or, in r²SCAN+rVV10, if one atom had filled and empty levels close together. A molecule with a small gap was tried at other total moments. Other methods began from r²SCAN+rVV10's moments, and on a slab kept an open shell's total. The lowest state is given, and that search can miss a lower one. The values in HSE06-D3(BJ), rev-vdW-DF2 and RPBE are such single points on r²SCAN+rVV10's structures, and not those methods' own minima or saddles. RPBE has no dispersion term, so can put a state that dispersion binds, as it does a large adsorbed molecule, far too high. Short launches in RPBE start each run, seed its spins, and print the charges of r²SCAN+rVV10's orbitals, which they then hold still. Their energies and forces, of which VASP can warn, aren't used. HSE06's exact exchange is on VASP's coarser grid (PRECFOCK = Fast), which by an estimate puts about 1% of such cases off by 0.02 to 0.05 eV, or over 10% of a small value.", "search": "Paths were searched with the potential PET-MAD (PET-MAD-S 1.6, learned from r²SCAN without spin), with D3(BJ) added. From 1 choice of reacting atoms it relaxed 166 poses with the bonds half made, tried to climb from 20 of them to saddles, and drove the bonds from 42 other starts, and found 5 paths, repeats included. 2 of the lowest paths were then tried in DFT. Each saddle has a negative curvature in DFT, and was followed down on both sides. A lower path, or another reaction altogether, may exist. Any barrier between the gas and the path's start wasn't searched for in DFT. Beside those counts, a second search from 27 new starts, with another learned potential, offered DFT no further path. The lowest product was also sought by a second search, from new starts. Adsorbed forms were then sought again, by 350 relaxations on PET-MAD, this time also keeping those in which a proton passes to a base. Some began on the nearby NH₂ groups, which was only tried for hydrogen halides. DFT relaxed 4 of the new forms, which gave the adsorbed complex. ", "zero_point_terms": "They are harmonic, from the vibrations of 15 atoms at and around the reacting bonds, with all the others held. DFT's are from central differences of 0.03 Å, which soften the turning of an X–H, so that a free H₂'s or HF's reads up to about 200i cm⁻¹. "}, "known_errors": ["Where 17 saddles from the same search were set against experiments, mostly for small molecules on silicon and metals, r²SCAN+rVV10's energy from the gas was off by 0.38 eV on average (70% of their mean size), and too low in 16. Against seven measured activation energies of eliminations from silanes, halodisilanes and germanes in the gas, r²SCAN+rVV10 with zero-point terms was off by 0.18 eV on average (8%), and missed our mark on the changes between like reactions (0.28 eV off, or about 100% of their mean size). On those molecules ωB97M-V (7%) and CCSD(T) (5%) met our marks. The highest step of one atom's removal didn't predict the measured activation energies of eight whole etches of Si and SiO₂, and missed our mark. Three of those, all by halogens or their atoms, had a stage for which no path to a stable product was found, and the other five were off by 0.8 eV on average (about 80%). These checks, and any counts of repeated searches, are from calculations in our DFT code, another code. The quickest 26 of 28 steps that were searched afresh in both codes had the same sort of outcome, though in one a search found only a part of the path. Their r²SCAN+rVV10 barriers and other energies differed by a mean 0.018 eV (under 2%), and by at most 0.05 eV but for two reaction energies (0.13 and 0.28 eV), whose searches probably found different products. The other 2 weren't compared.", "In a random 44 steps with a whole barrier, a harder search from another seed moved that by a mean 0.04 eV (3%), and lowered no highest saddle by over 0.05 eV, but in two it found only a barrier 0.3 or 0.5 eV (5 or 48%) higher. Of eight with a partial or stray path, it lowered one by 1.05 eV (75% of those barriers' mean). Of 11 with no barrier, it gave a saddle in one. ", "Energies are electronic ones, extrapolated to no smearing, with no zero-point, thermal or entropy terms and no spin–orbit coupling. They hold for this slab and coverage, and the slab's size wasn't varied for this case.", "A lower adsorbed form may still lie nearby. ", "A surface that earlier steps prepared may not be in its lowest form. "], "doubts": ["This is one patch of 1.2 nm² of one glass, whose sites differ from each other and from other patches'. Its top has tetrahedra that share an edge, which may be unusually reactive.", "Some of these results are doubtful; see the notes after them."], "reacting_bonds": {"mechanism_searched": "The reacting Si atom gains F, and the O atom from which it parts gains H. The proton goes by way of H₂O, which takes it and gives up one of its own.", "site_and_mechanism": "by a relay", "bonds_to_form": ["Si82–F117", "O119–H118", "O69–H120"], "bonds_to_break": ["F117–H118", "O119–H120", "Si82–O69"]}, "outcome": "Two saddles were found on the path. The step's largest rise is from the adsorbed complex to the products apart. On the way other bonds change, and later change back (in intermediate 1, N81–H120 formed). A proton is held on the way by the surface's own N, so the surface helps this path as a base or a relay would. The relay gives its proton to a neighbouring NH₂, which delivers it at the highest saddle, without the relay. ", "values": [{"quantity": "barrier", "definition": "The energy of saddle 2 less that of the adsorbed complex. It's the path's largest rise from a minimum to a later saddle. The path itself starts 0.48 eV above the latter, and no barrier between those two was calculated.", "eV": {"r²SCAN+rVV10": 1.07, "HSE06-D3(BJ)": 1.14, "rev-vdW-DF2": 1.06, "RPBE": 1.22}, "agreement": "The slab's 3 methods with dispersion span 0.08 eV, or 7% of r²SCAN+rVV10's value.", "zero_point_term_to_add_eV": {"r²SCAN+rVV10": 0.02}}, {"quantity": "saddle's energy from the gas", "definition": "The energy of saddle 2 less that of the reactants apart. It's negative where the saddle lies below the gas's level.", "eV": {"r²SCAN+rVV10": -0.64, "HSE06-D3(BJ)": -0.43, "rev-vdW-DF2": -0.57, "RPBE": 0.3}, "agreement": "The slab's 3 methods with dispersion agree on the sign, and span 0.21 eV, or 33% of r²SCAN+rVV10's value. RPBE, without dispersion, has the opposite sign to r²SCAN+rVV10.", "zero_point_term_to_add_eV": {"r²SCAN+rVV10": 0.15}}, {"quantity": "reverse barrier, with further reactions", "definition": "The energy of saddle 1 less that of intermediate 2. It's the largest such rise on the way back from the path's end. It isn't that of the equation as written, since other bonds have changed too (in intermediate 2, N81–H120 formed).", "eV": {"r²SCAN+rVV10": 0.73, "HSE06-D3(BJ)": 0.77, "rev-vdW-DF2": 0.7, "RPBE": 0.61}, "agreement": "The slab's 3 methods with dispersion span 0.07 eV, or 10% of r²SCAN+rVV10's value.", "zero_point_term_to_add_eV": {"r²SCAN+rVV10": -0.1}}, {"quantity": "largest rise", "definition": "Each method's own largest rise from one state to a later one, between the reactants and the products, among the states that it calculated. In r²SCAN+rVV10 it's from the adsorbed complex to the products apart. In r²SCAN+rVV10 its surface after the step lies 0.54 eV above the lowest product found, so a better way to the gas may need up to that much less.", "eV": {"r²SCAN+rVV10": 1.5, "HSE06-D3(BJ)": 1.51, "rev-vdW-DF2": 1.49, "RPBE": 1.22}, "agreement": "The slab's 3 methods with dispersion span 0.02 eV, or 1% of r²SCAN+rVV10's value.", "zero_point_term_to_add_eV": {"r²SCAN+rVV10": -0.01}}, {"quantity": "adsorption energy", "definition": "The energy of the adsorbed complex less that of the reactants apart. It's negative where the gas binds, before it reacts. Only places near the reacting sites were searched.", "eV": {"r²SCAN+rVV10": -1.71, "HSE06-D3(BJ)": -1.57, "rev-vdW-DF2": -1.63, "RPBE": -0.92}, "agreement": "The slab's 3 methods with dispersion agree on the sign, and span 0.14 eV, or 8% of r²SCAN+rVV10's value. RPBE, without dispersion, has the same sign as r²SCAN+rVV10.", "zero_point_term_to_add_eV": {"r²SCAN+rVV10": 0.13}}, {"quantity": "reaction energy", "definition": "The energy of the products apart less that of the reactants apart. It's negative where the step releases energy. The surface after was relaxed from this path's end, and may not be in its lowest form.", "eV": {"r²SCAN+rVV10": -0.21, "HSE06-D3(BJ)": -0.06, "rev-vdW-DF2": -0.14, "RPBE": 0.08}, "agreement": "The slab's 3 methods with dispersion agree on the sign, and span 0.15 eV, or 71% of r²SCAN+rVV10's value. RPBE, without dispersion, has the opposite sign to r²SCAN+rVV10.", "zero_point_term_to_add_eV": {"r²SCAN+rVV10": 0.11}}, {"quantity": "reaction energy to the lowest product found", "definition": "The same equation's energy, to the lowest product of a separate search over sites and conformers, which a learned potential proposed and DFT relaxed. No path to that product is given. This case's series take this value. Its route or site: by a relay. In it O69 is bonded to H120 and Si64; Si82 is bonded to F115, F117, F114 and N85; F117 is bonded to Si82; H120 is bonded to O69.", "eV": {"r²SCAN+rVV10": -0.74, "HSE06-D3(BJ)": -0.67, "rev-vdW-DF2": -0.73, "RPBE": -0.83}, "agreement": "The slab's 3 methods with dispersion agree on the sign, and span 0.07 eV, or 9% of r²SCAN+rVV10's value. RPBE, without dispersion, has the same sign as r²SCAN+rVV10."}, {"quantity": "reaction energy before anything leaves", "definition": "The energy of the path's end less that of the reactants apart.", "eV": {"r²SCAN+rVV10": -0.78, "HSE06-D3(BJ)": -0.6, "rev-vdW-DF2": -0.67, "RPBE": -0.1}, "agreement": "The slab's 3 methods with dispersion agree on the sign, and span 0.18 eV, or 23% of r²SCAN+rVV10's value. RPBE, without dispersion, has the same sign as r²SCAN+rVV10.", "zero_point_term_to_add_eV": {"r²SCAN+rVV10": 0.2}}, {"quantity": "desorption energy of what leaves", "definition": "The energy of the products apart less that of the path's end. It includes the surface's relaxation afterwards, and no barrier to it was searched for. In r²SCAN+rVV10 its surface after the step lies 0.54 eV above the lowest product found, so a better way to the gas may need up to that much less.", "eV": {"r²SCAN+rVV10": 0.57, "HSE06-D3(BJ)": 0.54, "rev-vdW-DF2": 0.53, "RPBE": 0.18}, "agreement": "The slab's 3 methods with dispersion agree on the sign, and span 0.04 eV, or 7% of r²SCAN+rVV10's value. RPBE, without dispersion, has the same sign as r²SCAN+rVV10.", "zero_point_term_to_add_eV": {"r²SCAN+rVV10": -0.09}}], "rate_constants": {"about": "log₁₀ of rates in s⁻¹ over one saddle at one site, by harmonic transition-state theory. Each takes its method's energies, and r²SCAN+rVV10's quantum vibrations of the atoms that the zero-point terms cover, with those under 50 cm⁻¹ raised to that. The spread is that of the methods with dispersion. It isn't the whole error, since tunnelling, other paths, anharmonic motion and the other atoms' entropy are left out. None is given where a barrier is too low for the theory, or from a molecule that the method binds by under 3kT. They haven't been checked against measurements, and aren't rates of growth or etching.", "tables": [{"of": "From the adsorbed complex over saddle 2. The molecule can desorb instead, so this doesn't rank gases by how readily they react. The products lie above this saddle, so the whole step can be far slower.", "rates": [{"celsius": 25, "log10_per_second": {"r²SCAN+rVV10": -6.0, "HSE06-D3(BJ)": -7.3, "rev-vdW-DF2": -6.0, "RPBE": -8.6}, "spread_in_decades": 1.3}, {"celsius": 250, "log10_per_second": {"r²SCAN+rVV10": 1.8, "HSE06-D3(BJ)": 1.1, "rev-vdW-DF2": 1.9, "RPBE": 0.3}, "spread_in_decades": 0.8}, {"celsius": 600, "log10_per_second": {"r²SCAN+rVV10": 6.0, "HSE06-D3(BJ)": 5.5, "rev-vdW-DF2": 6.0, "RPBE": 5.1}, "spread_in_decades": 0.5}]}]}, "notes": ["Where two minima follow each other on the path, the saddle between them wasn't located. They can differ in conformation or in bonding.", "No saddle was located between intermediate 1 and intermediate 2. But a chain of 19 DFT points joins them, in steps of at most 0.45 Å for an atom and 0.15 Å for a bond, and in r²SCAN+rVV10 its top lies at -1.24 eV, against -0.64 eV for saddle 2."], "states": {"about": "All of these are r²SCAN+rVV10's, unless a key names another method. An atom's number is its place in the cell, and a bonded neighbour is any atom within about 1.3 times the sum of the covalent radii, which at a saddle can be a mere contact. Energies count from the surface before the step, with any arriving gas far away. An imaginary wavenumber is from DFT's curvature along a direction that the optimiser's model gave, so its size is roughly a lower limit. Stiff vibrations are the harmonic ones above 1300 cm⁻¹, of the atoms around the reacting bonds alone. A slab's gap and edges are those of the whole thin slab at its k-points, surface states and underside included, so they aren't the material's own. Where a molecule has no bound empty level, its LUMO is a state of its box. The dipole is the whole cell's, and is positive where its positive end is on top. Bader's charges are from VASP's smooth valence density, in basins that critic2 found, and in tests lay up to 0.23 e from those of our DFT code (about 6% of Si's, and 10% of H's). ", "in_order": [{"state": "the surface before the step", "is": "a minimum", "lengths_Å": {"Si82–O69": 1.62}, "stiff_vibrations_per_cm": [1548, 3520, 3534, 3668], "bonded_neighbours_Å": {"O69": "Si82 1.62, Si64 1.62", "Si82": "F115 1.58, F114 1.60, O69 1.62, N85 1.68"}, "bader_charges_e": {"O69": -1.63, "Si82": 3.23}, "gap_eV": {"r²SCAN+rVV10": 4.4, "HSE06-D3(BJ)": 5.13}, "band_edges_from_the_vacuum_eV": {"r²SCAN+rVV10": {"highest_filled": -5.51, "lowest_empty": -1.11}, "HSE06-D3(BJ)": {"highest_filled": -6.18, "lowest_empty": -1.05}}, "dipole_e_Å": -0.05, "angles_deg": {"Si82–O69–Si64": 124}}, {"state": "the first arriving gas", "is": "a molecule of HF", "lengths_Å": {"F117–H118": 0.92}, "stiff_vibrations_per_cm": [4055], "bonded_neighbours_Å": {"F117": "H118 0.92", "H118": "F117 0.92"}, "bader_charges_e": {"F117": -0.77, "H118": 0.77}, "homo_lumo_gap_eV": {"r²SCAN+rVV10": 9.72, "HSE06-D3(BJ)": 10.73}}, {"state": "the second arriving gas", "is": "a molecule of H₂O", "lengths_Å": {"O119–H120": 0.96}, "stiff_vibrations_per_cm": [1629, 3778, 3882], "bonded_neighbours_Å": {"O119": "H120 0.96, H121 0.96", "H120": "O119 0.96"}, "bader_charges_e": {"O119": -1.25, "H120": 0.62}, "homo_lumo_gap_eV": {"r²SCAN+rVV10": 7.19, "HSE06-D3(BJ)": 7.95}}, {"state": "the adsorbed complex", "is": "a minimum off the path, the lowest that was found with the gas whole, which may lie at another site", "energy_eV": -1.71, "lengths_Å": {"O119–H118": 3.18, "F117–H118": 1.06, "O119–H120": 0.96, "H118–N111": 1.42, "F117–H110": 1.71}, "stiff_vibrations_per_cm": [1545, 1661, 1712, 3321, 3518, 3534, 3663, 3810], "bonded_neighbours_Å": {"H110": "O109 0.98", "N111": "H112 1.02, H113 1.02, Si84 1.75", "F117": "H118 1.06", "H118": "F117 1.06", "O119": "H120 0.96, H121 0.99", "H120": "O119 0.96"}, "bader_charges_e": {"H110": 0.71, "N111": -1.62, "F117": -0.8, "H118": 0.68, "O119": -1.29, "H120": 0.62, "sum over the atoms from the gas": -0.15}, "gap_eV": {"r²SCAN+rVV10": 4.47, "HSE06-D3(BJ)": 5.26}, "dipole_e_Å": -0.1}, {"state": "the path's start", "is": "a minimum", "energy_eV": -1.23, "lengths_Å": {"Si82–F117": 3.58, "O119–H118": 1.49, "O69–H120": 4.53, "F117–H118": 0.99, "O119–H120": 1.0, "Si82–O69": 1.62}}, {"state": "saddle 1", "is": "a saddle", "energy_eV": -0.76, "lengths_Å": {"Si82–F117": 2.09, "O119–H118": 1.18, "O69–H120": 4.08, "F117–H118": 1.19, "O119–H120": 1.05, "Si82–O69": 1.68}, "angles_deg": {"H118–F117–Si82": 103, "O69–Si82–F117": 171, "F117–H118–O119": 173, "H120–O119–H118": 105, "O119–H120–O69": 115, "Si82–O69–H120": 46}, "imaginary_wavenumber_per_cm": 269, "bonded_neighbours_Å": {"O69": "Si64 1.61, Si82 1.68", "Si82": "F114 1.59, F115 1.61, F117 2.09, O69 1.68, N85 1.70", "F117": "H118 1.19, Si82 2.09", "H118": "O119 1.18, F117 1.19", "O119": "H121 0.98, H120 1.05, H118 1.18", "H120": "O119 1.05"}, "bader_charges_e": {"O69": -1.62, "Si82": 3.24, "F117": -0.8, "H118": 0.7, "O119": -1.31, "H120": 0.64}, "gap_eV": {"r²SCAN+rVV10": 4.42, "HSE06-D3(BJ)": 5.22}, "dipole_e_Å": -0.31}, {"state": "intermediate 1", "is": "a minimum", "energy_eV": -1.49, "lengths_Å": {"Si82–F117": 1.67, "O119–H118": 0.96, "O69–H120": 3.82, "F117–H118": 3.24, "O119–H120": 1.83, "Si82–O69": 1.77}, "other_bonds_since_the_reactants": "N81–H120 formed"}, {"state": "intermediate 2", "is": "a minimum", "energy_eV": -1.49, "lengths_Å": {"Si82–F117": 1.67, "O119–H118": 0.96, "O69–H120": 2.79, "F117–H118": 3.28, "O119–H120": 3.32, "Si82–O69": 1.77}, "bonded_neighbours_Å": {"O69": "Si64 1.60, Si82 1.77", "Si82": "F114 1.63, F115 1.65, F117 1.67, N85 1.73, O69 1.77", "F117": "Si82 1.67", "H118": "O119 0.96", "O119": "H118 0.96, H121 0.98", "H120": "N81 1.03"}, "bader_charges_e": {"O69": -1.61, "Si82": 3.26, "F117": -0.86, "H118": 0.63, "O119": -1.31, "H120": 0.56}, "gap_eV": {"r²SCAN+rVV10": 4.45, "HSE06-D3(BJ)": 5.27}, "dipole_e_Å": -0.31, "other_bonds_since_the_reactants": "N81–H120 formed"}, {"state": "saddle 2", "is": "a saddle", "energy_eV": -0.64, "lengths_Å": {"Si82–F117": 1.63, "O119–H118": 0.96, "O69–H120": 1.13, "F117–H118": 3.74, "O119–H120": 4.06, "Si82–O69": 2.1}, "angles_deg": {"H118–F117–Si82": 90, "O69–Si82–F117": 178, "F117–H118–O119": 102, "H120–O119–H118": 119, "O119–H120–O69": 130, "Si82–O69–H120": 88}, "imaginary_wavenumber_per_cm": 401, "bonded_neighbours_Å": {"O69": "H120 1.13, Si64 1.65, Si82 2.10", "Si82": "F115 1.59, F114 1.59, F117 1.63, N85 1.71, O69 2.10", "F117": "Si82 1.63", "H118": "O119 0.96", "O119": "H118 0.96, H121 0.98", "H120": "O69 1.13"}, "bader_charges_e": {"O69": -1.52, "Si82": 3.25, "F117": -0.85, "H118": 0.64, "O119": -1.31, "H120": 0.6}, "gap_eV": {"r²SCAN+rVV10": 4.46, "HSE06-D3(BJ)": 5.27}, "dipole_e_Å": -0.26}, {"state": "the path's end", "is": "a minimum", "energy_eV": -0.78, "lengths_Å": {"Si82–F117": 1.58, "O119–H118": 0.96, "O69–H120": 1.0, "F117–H118": 4.4, "O119–H120": 4.65, "Si82–O69": 2.82}, "bonded_neighbours_Å": {"O69": "H120 1.00, Si64 1.63", "Si82": "F115 1.57, F114 1.58, F117 1.58, N85 1.69", "F117": "Si82 1.58", "H118": "O119 0.96", "O119": "H118 0.96, H121 0.98", "H120": "O69 1.00"}, "bader_charges_e": {"O69": -1.49, "Si82": 3.24, "F117": -0.84, "H118": 0.63, "O119": -1.3, "H120": 0.65}, "gap_eV": {"r²SCAN+rVV10": 4.41, "HSE06-D3(BJ)": 5.15}, "dipole_e_Å": -0.13}, {"state": "the surface after the step", "is": "a minimum", "lengths_Å": {"Si82–F117": 1.59, "O69–H120": 1.0, "Si82–O69": 2.81}, "stiff_vibrations_per_cm": [1333, 1554, 3116, 3417, 3522, 3650], "bonded_neighbours_Å": {"O69": "H120 1.00, Si64 1.63", "Si82": "F115 1.57, F114 1.58, F117 1.59, N85 1.69", "F117": "Si82 1.59", "H120": "O69 1.00"}, "bader_charges_e": {"O69": -1.49, "Si82": 3.24, "F117": -0.84, "H120": 0.66}, "gap_eV": {"r²SCAN+rVV10": 4.41, "HSE06-D3(BJ)": 5.15}, "band_edges_from_the_vacuum_eV": {"r²SCAN+rVV10": {"highest_filled": -5.68, "lowest_empty": -1.28}, "HSE06-D3(BJ)": {"highest_filled": -6.34, "lowest_empty": -1.19}}, "dipole_e_Å": -0.17}, {"state": "the leaving gas", "is": "a molecule of H₂O", "lengths_Å": {"O119–H118": 0.96}, "stiff_vibrations_per_cm": [1631, 3781, 3884], "bonded_neighbours_Å": {"H118": "O119 0.96", "O119": "H121 0.96, H118 0.96"}, "bader_charges_e": {"H118": 0.62, "O119": -1.22}, "homo_lumo_gap_eV": {"r²SCAN+rVV10": 7.2, "HSE06-D3(BJ)": 7.95}}]}, "structures": {"about": "Positions in Å of the reacting groups and the atoms that hold them, with the vacuum along +z. The minima and saddles are r²SCAN+rVV10's. The slab is periodic in its plane, so two bonded atoms may be printed a cell apart.", "the path's start": "Si64 3.72 3.37 13.59; O69 3.38 4.87 14.12; Si82 3.31 5.28 15.68; N85 2.41 6.68 15.83; F114 4.76 5.43 16.30; F115 2.68 4.11 16.54; F117 1.72 6.71 18.55; H118 0.81 6.53 18.21; O119 -0.43 6.40 17.40; H120 -0.24 5.73 16.69; H121 -0.36 7.25 16.92", "saddle 1": "Si64 3.74 3.39 13.64; O69 3.41 4.84 14.25; Si82 3.20 5.13 15.90; N85 2.50 6.66 15.75; F114 4.69 5.11 16.47; F115 2.47 3.75 16.28; F117 2.64 5.48 17.88; H118 1.47 5.68 17.78; O119 0.33 5.91 17.54; H120 0.15 5.40 16.64; H121 0.27 6.85 17.27", "saddle 2": "Si64 3.66 3.38 13.66; O69 3.02 4.75 14.32; Si82 3.37 5.32 16.31; N85 2.44 6.70 15.89; F114 4.91 5.17 15.91; F115 2.69 3.93 16.69; F117 3.65 5.81 17.84; H118 -0.01 6.46 18.32; O119 -0.34 6.40 17.42; H120 1.93 4.58 14.60; H121 -0.15 7.26 16.99", "the path's end": "Si64 3.65 3.40 13.59; O69 3.09 4.87 14.01; Si82 3.26 5.57 16.74; N85 2.32 6.78 16.04; F114 4.75 5.45 16.24; F115 2.68 4.10 16.80; F117 3.39 6.01 18.26; H118 -0.86 7.11 18.43; O119 -0.52 6.73 17.62; H120 2.18 4.74 14.41; H121 -0.34 7.49 17.03"}, "notes_on_the_results": {"doubts": ["The path's start lies 0.48 eV above the adsorbed complex. No path up to it was converged, so a higher saddle may lie there."]}, "run_times": ["r²SCAN+rVV10 relaxation in VASP, with the learned potential PET-MAD choosing the steps (114 atoms): 455 s on 16 vCPUs (AMD EPYC).", "r²SCAN+rVV10 single point in VASP, after a rough start in RPBE, 35 runs (114 to 121 atoms): 174 to 344 s each on 32 vCPUs (AMD EPYC, Intel Xeon).", "search for the lowest product with the learned potential PET-MAD and D3(BJ), 3 runs (116 to 121 atoms): 552 to 616 s each on 16 vCPUs (AMD EPYC, Intel Xeon).", "r²SCAN+rVV10 relaxation in VASP, with the learned potential PET-MAD choosing the steps, 29 runs (114 to 121 atoms): 161 to 998 s each on 32 vCPUs (AMD EPYC, Intel Xeon).", "r²SCAN+rVV10 relaxation of a molecule in VASP, with the learned potential PET-MAD choosing the steps, 4 runs (2 to 3 atoms): 42 to 112 s each on 8 vCPUs (AMD EPYC, Intel Xeon).", "r²SCAN+rVV10 single point of a molecule in VASP, after a rough start in RPBE, 4 runs (2 to 3 atoms): 76 to 94 s each on 8 vCPUs (AMD EPYC, Intel Xeon).", "relaxations with the learned potential PET-MAD and D3(BJ) (116 atoms): 571 s on 8 vCPUs (AMD EPYC).", "search for the step's paths with the learned potential PET-MAD and D3(BJ) (121 atoms): 16,317 s on 16 vCPUs (AMD EPYC).", "starts for a second search with the learned potential PET-MAD and D3(BJ) (121 atoms): 436 s on 8 vCPUs (AMD EPYC).", "searches for saddles and their ends with a learned potential, and not DFT (121 atoms): 263 s on one shared H100.", "r²SCAN+rVV10 search for saddles and their ends in VASP, with the learned potential PET-MAD choosing the steps (121 atoms): 38,396 s on 32 vCPUs (Intel Xeon).", "first guesses at the step's saddles with the learned potential PET-MAD and D3(BJ) (118 atoms): 623 s on 16 vCPUs (AMD EPYC).", "relaxations with a learned potential, and not DFT (118 atoms): 64 s on one shared H100.", "checks of the proposed structures with the learned potential PET-MAD and D3(BJ) (118 atoms): 21 s on 8 vCPUs (Intel Xeon).", "rev-vdW-DF2 single point in VASP, after a rough start in RPBE, 12 runs (116 to 121 atoms): 118 to 331 s each on 16 vCPUs (AMD EPYC, Intel Xeon).", "RPBE single point in VASP, after a rough start in RPBE, 12 runs (116 to 121 atoms): 107 to 221 s each on 16 vCPUs (AMD EPYC, Intel Xeon).", "HSE06-D3(BJ) single point in VASP, after a rough start in RPBE, 12 runs (116 to 121 atoms): 233 to 855 s each on 32 vCPUs (AMD EPYC, Intel Xeon).", "rev-vdW-DF2 single point of a molecule in VASP, after a rough start in RPBE, 4 runs (2 to 3 atoms): 24 to 38 s each on 8 vCPUs (AMD EPYC, Intel Xeon).", "RPBE single point of a molecule in VASP, after a rough start in RPBE, 4 runs (2 to 3 atoms): 12 to 20 s each on 8 vCPUs (AMD EPYC, Intel Xeon).", "HSE06-D3(BJ) single point of a molecule in VASP, after a rough start in RPBE, 4 runs (2 to 3 atoms): 17 to 30 s each on 8 vCPUs (AMD EPYC, Intel Xeon).", "r²SCAN+rVV10 force constants by finite differences in VASP, 13 runs (116 to 121 atoms): 3,365 to 8,739 s each on 32 vCPUs (AMD EPYC, Intel Xeon).", "r²SCAN+rVV10 force constants by finite differences in VASP, 4 runs (2 to 3 atoms): 263 to 425 s each on 8 vCPUs (AMD EPYC, Intel Xeon).", "search for adsorbed complexes with the learned potential PET-MAD and D3(BJ), 6 runs (121 atoms): 677 to 785 s each on 16 vCPUs (AMD EPYC, Intel Xeon).", "r²SCAN+rVV10 search for a saddle and its ends in VASP, with the learned potential PET-MAD choosing the steps, 2 runs (121 atoms): 1,079 to 1,171 s each on 32 vCPUs (AMD EPYC).", "r²SCAN+rVV10 chain of points between two minima in VASP, with the learned potential PET-MAD choosing the steps (121 atoms): 1,148 s on 32 vCPUs (AMD EPYC)."]}